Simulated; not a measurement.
{"material": "amorphous Si₀.₆Hf₀.₄O₂ on monolayer WS₂", "family": "amorphous insulators on monolayer channels", "design": {"channel": "WS2", "host": "Si", "guest": "Hf", "share": 0.4, "nitrogen": 0}, "what": "one periodic stack of amorphous Si₀.₆Hf₀.₄O₂ and monolayer WS₂, with two interfaces", "formula": "Hf16W12H8O84S24Si24", "method": "A stack is periodic, with one perfect trigonal prismatic sheet of 12 formula units between the two faces of a film of the insulator. The film was melted and quenched alone by the learned potential PET-MAD, with every mass set to 25 u, and four hydrogens on each face, which extra anions balance (two H₂O in an oxide). Restraints kept it within 21 Å, the anions apart, and each hydrogen on an anion near its face. That potential, with D3's dispersion, laid the sheet on the film and set the stack's height. Then r²SCAN+rVV10 relaxed its atoms for up to about eight steps at Γ, and r²SCAN at one other k-point lined up the sheet and the film's middle by the potentials at their atoms. The insulator's edges are medians over 6 cells of the glass alone, which PET-MAD quenched and r²SCAN relaxed. They are from PBE0 with 1/ε∞ of exact exchange, in one snapshot of PET-MAD's zero-point and 300 K vibrations. The sheet is cut from the 2H crystal, as r²SCAN+rVV10 relaxes that. Its edges are the free sheet's in HSE06, each moved as spin–orbit coupling moves r²SCAN's. The code is our DFT code, but for the crystal, the spin–orbit shifts and the glass's ε∞, which are VASP's.", "check_against_measurements": {"summary": "This method failed its check, against 20 barriers for holes by photoemission on MoS₂ and WS₂ of one or more layers. A change of insulator was 1.31 eV off (root mean square), where 0.5 was allowed and predicting no change gives 1.28. The values were 1.0 eV off, and the worst, one each of TiO₂ and ZnO, 2.5 eV. Three changes of channel on silica were 0.95 eV off, against 0.57. Six conduction edges by internal photoemission were from 0.4 eV too low to 1.4 eV too high. These figures are from before hydrogen was tethered to the anions in the melt. The channel's gap, which the barrier for electrons subtracts, is unchecked, as are the density, the permittivity and the bonds.", "properties": {}}, "caveats": ["The barriers rest on the dipoles of the film's faces, which the potential and the assumed amount of hydrogen set, and the standard errors leave that out. The potential feels no long-range field, and nothing keeps a film unpolarised. So a stack's barriers are for the film's middle, between faces whose own can differ by 2 eV. An insulator that is grown on a sheet may meet it quite differently, and its screening of the sheet's gap isn't included.", "A stack has a gap if r²SCAN gives it over 0.3 eV at its one k-point. The others are averaged in, and the mean is unsound if they are the majority.", "By our own rule, a cell is partly crystallised if its cations' strongest Bragg peak is over half a perfect crystal's. Glassy ones have 0.15 to 0.4 of it, and some lie between.", "The hybrid's gaps of these glasses can miss those of real films by about 2 eV either way. Silica's is 9.9 eV against a measured 8.9 (Afanas'ev and Stesmans, 2000).", "The quick quench leaves defects in some films, such as molecules of water, or silicon with under four anions."], "against_photoemission": "This very pair wasn't compared. In the check's SiO₂ on monolayer WS₂, the barrier for holes is 0.97 eV above one group's measured value. In the check's SiO₂ on multilayer WS₂, the insulator's conduction edge over the channel's valence edge is 0.59 eV above one group's measured value, and the barrier for holes is 0.85 eV above one group's measured value. This design may miss by another amount.", "this_stack": {"electron_barrier_ev": 0.557, "hole_barrier_ev": 5.333, "r2scan_gap_at_one_k_point_ev": 1.768}, "mean_of_all_stacks": {"electron_barrier_ev": 1.982, "hole_barrier_ev": 3.908, "percent_with_a_gap": 100.0}, "partly_crystallised": false, "strongest_bragg_peak_of_the_cations": 0.284, "closest_pair_across_without_hydrogen": {"atoms": "S–O", "angstrom": 2.89}, "hydrogens_on_no_anion": 0, "oxygens_with_two_or_more_hydrogens": 1, "silicons_with_under_four_anions": 0, "quench_ps": 14.1, "structure_from_learned_potential": {"lattice_angstrom": [[10.97, 0.0, 0.0], [-5.485, 9.5, 0.0], [0.0, 0.0, 28.061]], "sites_fractional": [["W", 0.1653, 0.6889, 0.0554], ["S", 0.832, 0.3568, 0.9996], ["S", 0.8326, 0.3557, 0.1106], ["W", 0.3324, 0.0222, 0.0551], ["S", 0.998, 0.6884, 0.9998], ["S", 0.9986, 0.6891, 0.1113], ["W", 0.1657, 0.1888, 0.0544], ["S", 0.832, 0.8551, 0.9995], ["S", 0.8327, 0.8569, 0.1109], ["W", 0.3321, 0.5229, 0.0548], ["S", 0.9993, 0.1899, 0.9989], ["S", 0.0002, 0.1904, 0.1102], ["W", 0.499, 0.8562, 0.0552], ["S", 0.1657, 0.5234, 0.9992], ["S", 0.1653, 0.522, 0.1105], ["W", 0.4988, 0.3556, 0.055], ["S", 0.1658, 0.0216, 0.9992], ["S", 0.1662, 0.0236, 0.1106], ["W", 0.6656, 0.6905, 0.0555], ["S", 0.3339, 0.357, 0.999], ["S", 0.332, 0.3551, 0.1098], ["W", 0.8331, 0.0228, 0.0549], ["S", 0.4992, 0.6901, 0.9999], ["S", 0.4986, 0.6896, 0.1106], ["W", 0.6656, 0.1892, 0.055], ["S", 0.332, 0.8553, 0.9995], ["S", 0.3324, 0.8558, 0.111], ["W", 0.8322, 0.5227, 0.0556], ["S", 0.4995, 0.1896, 0.9994], ["S", 0.4994, 0.1896, 0.1106], ["W", 0.9991, 0.856, 0.0553], ["S", 0.6662, 0.5246, 0.0008], ["S", 0.6644, 0.5226, 0.1111], ["W", 0.9994, 0.3564, 0.0547], ["S", 0.6659, 0.0228, 0.9994], ["S", 0.6666, 0.0235, 0.1105], ["Hf", 0.1281, 0.2972, 0.3359], ["O", 0.8691, 0.0567, 0.6659], ["O", 0.8301, 0.1533, 0.5491], ["O", 0.9294, 0.5764, 0.7641], ["Hf", 0.536, 0.7068, 0.8451], ["O", 0.6572, 0.4111, 0.9074], ["Si", 0.7459, 0.2486, 0.7857], ["O", 0.4607, 0.8671, 0.3453], ["O", 0.6983, 0.6145, 0.4562], ["Si", 0.2681, 0.9832, 0.5878], ["O", 0.1118, 0.4938, 0.2357], ["Si", 0.2563, 0.1122, 0.6787], ["O", 0.2052, 0.6537, 0.5005], ["O", 0.7613, 0.4018, 0.4412], ["O", 0.9242, 0.1693, 0.3218], ["Si", 0.2305, 0.2346, 0.5899], ["O", 0.4243, 0.0205, 0.5717], ["O", 0.3949, 0.9292, 0.7628], ["O", 0.8333, 0.3393, 0.2946], ["O", 0.8951, 0.5958, 0.6003], ["Hf", 0.5981, 0.2186, 0.4177], ["Si", 0.7884, 0.1859, 0.3124], ["O", 0.6216, 0.4466, 0.8171], ["O", 0.6129, 0.9294, 0.6159], ["O", 0.3454, 0.6349, 0.4231], ["O", 0.4262, 0.0753, 0.3104], ["O", 0.4128, 0.5627, 0.3504], ["O", 0.3141, 0.2425, 0.334], ["O", 0.1204, 0.2826, 0.4052], ["Hf", 0.6376, 0.1133, 0.5672], ["Hf", 0.3014, 0.664, 0.3481], ["Si", 0.5527, 0.9533, 0.7591], ["O", 0.9494, 0.4587, 0.6842], ["O", 0.7013, 0.6654, 0.7605], ["O", 0.2318, 0.1002, 0.5656], ["O", 0.1606, 0.5663, 0.7516], ["O", 0.3959, 0.1113, 0.3991], ["O", 0.9403, 0.7708, 0.4131], ["O", 0.0526, 0.3006, 0.4953], ["O", 0.3632, 0.7155, 0.8552], ["O", 0.9405, 0.8667, 0.6546], ["O", 0.5778, 0.483, 0.2659], ["O", 0.9329, 0.8468, 0.5229], ["Hf", 0.0612, 0.6173, 0.549], ["O", 0.5474, 0.6065, 0.9036], ["Si", 0.5887, 0.9333, 0.4718], ["O", 0.649, 0.0989, 0.4628], ["O", 0.5124, 0.2957, 0.4782], ["Si", 0.5521, 0.3061, 0.7124], ["O", 0.8562, 0.9285, 0.742], ["Si", 0.7279, 0.44, 0.8549], ["O", 0.4742, 0.6647, 0.5656], ["O", 0.2467, 0.9868, 0.6449], ["O", 0.1124, 0.0673, 0.7082], ["Hf", 0.8574, 0.8427, 0.4621], ["O", 0.654, 0.6241, 0.3659], ["O", 0.3615, 0.6603, 0.2726], ["O", 0.005, 0.4206, 0.5727], ["O", 0.741, 0.8393, 0.8316], ["Hf", 0.9117, 0.7858, 0.5912], ["Hf", 0.0856, 0.7848, 0.3641], ["O", 0.74, 0.8015, 0.5857], ["O", 0.7017, 0.3179, 0.5597], ["O", 0.675, 0.0801, 0.7906], ["O", 0.6565, 0.0568, 0.2823], ["O", 0.7484, 0.3101, 0.8383], ["Hf", 0.5223, 0.6152, 0.4191], ["Hf", 0.8139, 0.4036, 0.6332], ["O", 0.1193, 0.4723, 0.3364], ["Si", 0.9763, 0.6813, 0.8107], ["O", 0.3454, 0.517, 0.195], ["Si", 0.4732, 0.523, 0.5471], ["O", 0.9159, 0.602, 0.3425], ["Si", 0.7149, 0.0373, 0.6602], ["O", 0.6488, 0.2745, 0.7476], ["O", 0.877, 0.5868, 0.8547], ["O", 0.2347, 0.2194, 0.4743], ["O", 0.1992, 0.7371, 0.4076], ["O", 0.4229, 0.8714, 0.463], ["O", 0.1636, 0.9797, 0.3446], ["O", 0.9523, 0.8116, 0.7993], ["O", 0.9621, 0.0481, 0.4524], ["O", 0.6498, 0.8358, 0.4483], ["O", 0.6179, 0.3689, 0.3639], ["Hf", 0.2927, 0.7347, 0.792], ["O", 0.6146, 0.9871, 0.7047], ["Si", 0.991, 0.2742, 0.5497], ["O", 0.4004, 0.165, 0.7071], ["Si", 0.5352, 0.0204, 0.3229], ["Si", 0.0862, 0.2098, 0.4566], ["Si", 0.6101, 0.82, 0.5752], ["O", 0.9171, 0.5852, 0.5056], ["O", 0.1385, 0.7457, 0.8225], ["O", 0.6678, 0.1398, 0.3601], ["Hf", 0.7117, 0.4546, 0.5088], ["O", 0.606, 0.917, 0.53], ["Si", 0.8117, 0.815, 0.7852], ["O", 0.9127, 0.603, 0.2369], ["Si", 0.261, 0.5037, 0.2436], ["Hf", 0.996, 0.5327, 0.2832], ["O", 0.6416, 0.3691, 0.6632], ["Si", 0.994, 0.4837, 0.741], ["Si", 0.2862, 0.7219, 0.4525], ["O", 0.2608, 0.3861, 0.2779], ["O", 0.2697, 0.2393, 0.6451], ["O", 0.429, 0.4034, 0.4111], ["O", 0.4519, 0.5399, 0.8037], ["Si", 0.3251, 0.1042, 0.3474], ["O", 0.7262, 0.1791, 0.6348], ["Si", 0.5696, 0.5176, 0.7779], ["O", 0.4308, 0.4939, 0.4894], ["O", 0.0795, 0.2222, 0.5818], ["O", 0.1702, 0.7215, 0.3116], ["O", 0.6227, 0.5324, 0.5518], ["Hf", 0.7741, 0.5526, 0.3944], ["O", 0.2362, 0.4472, 0.8966], ["O", 0.5123, 0.4191, 0.7319], ["O", 0.3481, 0.3854, 0.57], ["Si", 0.946, 0.9785, 0.6937], ["O", 0.906, 0.3254, 0.7648], ["O", 0.5182, 0.7997, 0.7774], ["O", 0.1375, 0.8234, 0.5736], ["Hf", 0.4937, 0.4394, 0.3284], ["Si", 0.3936, 0.3373, 0.4637], ["H", 0.6713, 0.5149, 0.2536], ["H", 0.3677, 0.7375, 0.2542], ["H", 0.9315, 0.6254, 0.2036], ["H", 0.4251, 0.5036, 0.1999], ["H", 0.618, 0.4732, 0.9118], ["H", 0.2551, 0.5397, 0.8858], ["H", 0.452, 0.5368, 0.9128], ["H", 0.2327, 0.3995, 0.8673]]}, "structure_after_r2scan": {"lattice_angstrom": [[10.97, 0.0, 0.0], [-5.485, 9.5, 0.0], [0.0, 0.0, 28.061]], "sites_fractional": [["W", 0.2066, 0.7331, 0.0561], ["S", 0.8731, 0.3997, 0.9999], ["S", 0.8739, 0.3997, 0.112], ["W", 0.3733, 0.0662, 0.0563], ["S", 0.0399, 0.7331, 0.0002], ["S", 0.0397, 0.7327, 0.1122], ["W", 0.2065, 0.2324, 0.0556], ["S", 0.8731, 0.8998, 0.0003], ["S", 0.8736, 0.9001, 0.1123], ["W", 0.3735, 0.5665, 0.0558], ["S", 0.0396, 0.2327, 0.9999], ["S", 0.0411, 0.234, 0.1119], ["W", 0.54, 0.8999, 0.0566], ["S", 0.2069, 0.5672, 0.9999], ["S", 0.2062, 0.5664, 0.1115], ["W", 0.5411, 0.3993, 0.0555], ["S", 0.2066, 0.0654, 0.0001], ["S", 0.2064, 0.0666, 0.112], ["W", 0.7067, 0.7337, 0.0564], ["S", 0.374, 0.3994, 0.9998], ["S", 0.3747, 0.3984, 0.1106], ["W", 0.8738, 0.0667, 0.0563], ["S", 0.5405, 0.7346, 0.0006], ["S", 0.5393, 0.7323, 0.1123], ["W", 0.7069, 0.233, 0.0561], ["S", 0.3738, 0.8998, 0.0004], ["S", 0.3728, 0.8994, 0.1124], ["W", 0.8735, 0.5663, 0.0561], ["S", 0.5396, 0.2313, 0.0001], ["S", 0.5404, 0.2334, 0.112], ["W", 0.0397, 0.8996, 0.0562], ["S", 0.708, 0.5685, 0.0005], ["S", 0.7065, 0.5659, 0.1121], ["W", 0.0401, 0.3999, 0.0557], ["S", 0.7066, 0.0659, 0.0004], ["S", 0.7073, 0.067, 0.1123], ["Hf", 0.1099, 0.2839, 0.337], ["O", 0.8723, 0.0663, 0.6681], ["O", 0.8216, 0.1354, 0.548], ["O", 0.9182, 0.5625, 0.7589], ["Hf", 0.527, 0.697, 0.8438], ["O", 0.6588, 0.3997, 0.9066], ["Si", 0.7363, 0.2345, 0.7825], ["O", 0.4409, 0.8606, 0.348], ["O", 0.6859, 0.6045, 0.4601], ["Si", 0.2616, 0.9658, 0.5903], ["O", 0.098, 0.4766, 0.2415], ["Si", 0.2418, 0.0909, 0.6806], ["O", 0.2035, 0.6503, 0.5039], ["O", 0.747, 0.3908, 0.4408], ["O", 0.9069, 0.1568, 0.3217], ["Si", 0.2225, 0.2182, 0.5913], ["O", 0.4184, 0.0047, 0.5747], ["O", 0.3837, 0.912, 0.7574], ["O", 0.8175, 0.3292, 0.297], ["O", 0.883, 0.5853, 0.5983], ["Hf", 0.5796, 0.2109, 0.4178], ["Si", 0.771, 0.1743, 0.3132], ["O", 0.6004, 0.4207, 0.817], ["O", 0.6407, 0.9153, 0.612], ["O", 0.3303, 0.6263, 0.4255], ["O", 0.4098, 0.0689, 0.3117], ["O", 0.406, 0.567, 0.3531], ["O", 0.2946, 0.231, 0.3367], ["O", 0.0967, 0.2553, 0.4052], ["Hf", 0.6301, 0.1015, 0.5644], ["Hf", 0.2843, 0.6557, 0.3506], ["Si", 0.5416, 0.9362, 0.7543], ["O", 0.9342, 0.4432, 0.6801], ["O", 0.6903, 0.641, 0.7607], ["O", 0.2244, 0.0825, 0.5677], ["O", 0.1495, 0.5505, 0.7463], ["O", 0.3764, 0.0997, 0.4006], ["O", 0.9195, 0.7603, 0.415], ["O", 0.0424, 0.2929, 0.495], ["O", 0.3532, 0.7043, 0.851], ["O", 0.9149, 0.8651, 0.6441], ["O", 0.5682, 0.4791, 0.27], ["O", 0.9756, 0.8324, 0.5168], ["Hf", 0.0523, 0.599, 0.5505], ["O", 0.5446, 0.6013, 0.9015], ["Si", 0.5708, 0.9268, 0.47], ["O", 0.6352, 0.0947, 0.4652], ["O", 0.4996, 0.2877, 0.4782], ["Si", 0.5369, 0.2912, 0.7121], ["O", 0.8308, 0.8989, 0.7355], ["Si", 0.7172, 0.4243, 0.8527], ["O", 0.4833, 0.6561, 0.5692], ["O", 0.2382, 0.9683, 0.6471], ["O", 0.0932, 0.0353, 0.708], ["Hf", 0.8465, 0.828, 0.4711], ["O", 0.6379, 0.6142, 0.3684], ["O", 0.3473, 0.6553, 0.2755], ["O", 0.9935, 0.4027, 0.5738], ["O", 0.7318, 0.8279, 0.8274], ["Hf", 0.9145, 0.7776, 0.5839], ["Hf", 0.0661, 0.7729, 0.367], ["O", 0.7547, 0.8087, 0.5492], ["O", 0.6915, 0.3041, 0.5581], ["O", 0.664, 0.0652, 0.7852], ["O", 0.6376, 0.0466, 0.2835], ["O", 0.741, 0.2964, 0.835], ["Hf", 0.5107, 0.6121, 0.4211], ["Hf", 0.7939, 0.3886, 0.6312], ["O", 0.1047, 0.4601, 0.3407], ["Si", 0.9651, 0.6678, 0.8055], ["O", 0.332, 0.5123, 0.1977], ["Si", 0.4701, 0.509, 0.5506], ["O", 0.8992, 0.5898, 0.3449], ["Si", 0.7134, 0.0285, 0.6578], ["O", 0.6406, 0.2642, 0.7449], ["O", 0.8623, 0.5744, 0.8487], ["O", 0.222, 0.2091, 0.4756], ["O", 0.1767, 0.7224, 0.4105], ["O", 0.4065, 0.8701, 0.4595], ["O", 0.1454, 0.9661, 0.3457], ["O", 0.9439, 0.8001, 0.7937], ["O", 0.945, 0.0324, 0.4596], ["O", 0.6304, 0.8281, 0.4477], ["O", 0.5962, 0.3585, 0.3661], ["Hf", 0.2826, 0.7182, 0.7878], ["O", 0.6016, 0.9683, 0.6992], ["Si", 0.9817, 0.2595, 0.5495], ["O", 0.3857, 0.1482, 0.7092], ["Si", 0.5172, 0.012, 0.3243], ["Si", 0.0707, 0.1937, 0.4584], ["Si", 0.6178, 0.8142, 0.5666], ["O", 0.9103, 0.559, 0.5053], ["O", 0.1271, 0.7285, 0.8172], ["O", 0.6512, 0.1298, 0.3615], ["Hf", 0.7035, 0.4436, 0.5081], ["O", 0.577, 0.9022, 0.5282], ["Si", 0.7982, 0.7962, 0.7817], ["O", 0.8983, 0.5916, 0.2394], ["Si", 0.2526, 0.4977, 0.2469], ["Hf", 0.9805, 0.5219, 0.2852], ["O", 0.6207, 0.3509, 0.6613], ["Si", 0.9823, 0.4686, 0.7368], ["Si", 0.272, 0.7153, 0.454], ["O", 0.2619, 0.3886, 0.2837], ["O", 0.2502, 0.2161, 0.6471], ["O", 0.4113, 0.3987, 0.4131], ["O", 0.4399, 0.5271, 0.8036], ["Si", 0.3059, 0.0925, 0.3489], ["O", 0.7133, 0.1645, 0.6321], ["Si", 0.5538, 0.498, 0.7786], ["O", 0.4213, 0.4836, 0.4934], ["O", 0.0741, 0.2079, 0.5796], ["O", 0.1509, 0.7094, 0.3146], ["O", 0.62, 0.5188, 0.5551], ["Hf", 0.7572, 0.5434, 0.3956], ["O", 0.2384, 0.4419, 0.8999], ["O", 0.4956, 0.4031, 0.7315], ["O", 0.3459, 0.3707, 0.5739], ["Si", 0.9307, 0.965, 0.6903], ["O", 0.8955, 0.3106, 0.7606], ["O", 0.5093, 0.7838, 0.7728], ["O", 0.1317, 0.8046, 0.5777], ["Hf", 0.4719, 0.4328, 0.3299], ["Si", 0.3801, 0.3298, 0.4653], ["H", 0.659, 0.5103, 0.2556], ["H", 0.3628, 0.7339, 0.2557], ["H", 0.913, 0.6244, 0.207], ["H", 0.4135, 0.5011, 0.1983], ["H", 0.6224, 0.4628, 0.9139], ["H", 0.2491, 0.5289, 0.8868], ["H", 0.452, 0.533, 0.9135], ["H", 0.2268, 0.3847, 0.8724]]}, "definitions": "The barrier for holes is the channel's valence edge less the insulator's, and that for electrons is the insulator's conduction edge less the channel's. By our own rule, the glass's valence edge passes over one filled level for every 20 anions, which in oxides usually puts it 0.2 to 0.7 eV under the highest, and with nitrogen can put it further. Its conduction edge passes over up to as many empty levels that are spread over fewer than ten atoms.", "run_times": ["r²SCAN and HSE06 on the channel in our DFT code, 2 runs (3 to 12 atoms): 22 to 28 s each on 16 vCPUs (AMD EPYC, Intel Xeon).", "melt, quench and vibrations of the glass with PET-MAD, 6 runs (105 atoms): 2,410 to 2,754 s each on 4 vCPUs (AMD EPYC).", "r²SCAN relaxation of the glass in our DFT code, 6 runs (105 atoms): 123 to 707 s each on 16 vCPUs (AMD EPYC, Intel Xeon).", "levels of the glass in our DFT code, once with HSE06 and twice with dielectric-dependent PBE0, 6 runs (105 atoms): 325 to 522 s each on 16 vCPUs (AMD EPYC).", "melt and quench of the film with PET-MAD, 16 runs (132 atoms): 745 to 2,670 s each on 4 vCPUs (AMD EPYC, Intel Xeon).", "relaxation of the sheet on the film with PET-MAD and D3, 16 runs (168 atoms): 366 to 956 s each on 4 vCPUs (AMD EPYC, Intel Xeon).", "r²SCAN+rVV10 relaxation of the stack in our DFT code, 16 runs (168 atoms): 78 to 329 s each on 16 vCPUs (AMD EPYC, Intel Xeon)."]}